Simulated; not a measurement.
{"material": "amorphous C₈₇H₁₃ at 2.277 g/cm³", "family": "covalent amorphous films", "design": {"base": "C", "second": "H", "second_percent": 13, "third": null, "third_percent": 0, "fourth": null, "fourth_percent": 0, "packing": 71}, "nominal_atomic_percent": {"C": 87.0, "H": 13.0}, "method": "One cell of this glass, which learned potentials quenched from the melt and DFT then relaxed. One cell's values scatter about the glass's. Springs hindered gas molecules from forming while it was hot, and where there is Si they also hinder any O from bonding to C or H. The density is an input. So fast a quench leaves far more dangling bonds than a real film has, and the composition may really crystallise or unmix. VASP then calculated the cells in r²SCAN+rVV10 at one k-point, without spin. A cell counts as relaxed if no force is over 0.15 eV/Å. A learned potential proposes how the ions follow a strain or a field, and directions in which it slides are pinned. That can leave one cell's modulus a fifth too high. The moduli are Voigt's averages, an upper bound. Neighbours are counted within 0.4 Å of the sum of their covalent radii but not across four-membered rings, and their means are over the atoms other than hydrogen. The mean bond length averages each kind of bond's median, and leaves out bonds to hydrogen. The formation energy is from the elements' crystals and molecules, whose runs had their own cutoff and k-meshes, with no correction. The electrons' responses are plain r²SCAN's. The spectrum is of independent electrons on a finer mesh, with the empty bands raised by HSE06's shift. The index is at 633 nm, from ε∞ in a finite field, with that spectrum's dispersion. A defect's absorption can pull a cell's index below √ε∞.", "check_against_measurements": {"summary": "Against measurements on deposited films, at their measured densities, this method's mean error, and its root-mean-square error in a change, were: Young's modulus 15% high and 31% (9 cases, and 4 with no value); index 31% high and 76% (10 cases, and 7 with no value); dielectric constant κ 4% low and 23% (13 cases, and 1 with no value). Over amorphous materials of all sorts, they were 1% high and 2% for 50 bond lengths, and 1% high and 13% for 53 coordination numbers. The index did no better than predicting no change. No formation energy or thermal conductivity was compared.", "properties": {"Young's modulus": {"bar": "missed, with an error in a change of 31%, against a bar of 22% and 143% for predicting no change", "least_change_taken_as_resolved": "37%"}, "dielectric constant κ": {"bar": "missed, with an error in a change of 23%, against a bar of 15% and 40% for predicting no change", "least_change_taken_as_resolved": "27%"}, "mean bond length": {"bar": "missed, with an error in a change of 2.7% among films, against a bar of 2% and 22% for predicting no change", "least_change_taken_as_resolved": "4%"}, "mean coordination number": {"bar": "missed, with an error in a change of 13% (15% among films), against a bar of 10% and 69% for predicting no change", "least_change_taken_as_resolved": "17%"}}, "failed": {"refractive index": "an error in a change of 76%, against a bar of 3.5% and 18% for predicting no change"}}, "atoms_in_the_cell": {"C": 94, "H": 14}, "density_g_per_cm3": 2.277, "youngs_modulus_gpa": 270.729, "mean_coordination": 3.17, "mean_bond_length_angstrom": 1.44, "formation_energy_ev_per_atom": 0.449, "pressure_gpa": 7.527, "bulk_modulus_gpa": 184.599, "shear_modulus_gpa": 107.811, "failures": [], "structure_from_the_learned_potential": {"cubic_cell_side_angstrom": 9.412, "positions_angstrom": {"C": [[8.379, 1.499, 6.359], [1.414, 9.275, 3.538], [4.403, 7.169, 6.728], [7.055, 3.272, 2.928], [2.008, 8.539, 1.273], [8.508, 1.628, 3.974], [4.506, 5.785, 6.308], [0.786, 9.29, 1.27], [1.45, 3.01, 1.577], [1.026, 4.297, 7.565], [2.206, 3.681, 3.892], [6.336, 7.903, 1.437], [7.505, 1.328, 8.582], [5.978, 5.553, 8.428], [3.921, 3.612, 6.096], [9.161, 4.359, 0.42], [3.414, 0.37, 2.912], [7.767, 8.632, 7.179], [5.107, 8.251, 6.402], [2.122, 8.622, 8.582], [8.367, 1.053, 0.238], [7.206, 6.946, 0.893], [8.721, 2.98, 6.311], [1.561, 3.411, 8.568], [5.447, 8.481, 0.454], [9.032, 6.616, 6.482], [7.055, 8.039, 8.182], [7.87, 3.607, 5.253], [8.445, 7.051, 2.917], [7.395, 7.681, 3.528], [3.72, 4.858, 5.491], [6.858, 5.851, 4.773], [7.547, 4.935, 5.542], [2.506, 8.525, 2.712], [2.425, 2.44, 4.514], [3.894, 5.681, 0.492], [9.058, 8.861, 5.153], [1.092, 6.092, 3.326], [5.237, 9.335, 7.435], [3.276, 2.488, 5.665], [7.797, 2.881, 4.053], [2.022, 7.418, 0.236], [5.953, 8.852, 8.628], [0.953, 6.557, 6.626], [8.252, 6.388, 1.692], [1.629, 5.448, 7.229], [5.407, 2.438, 7.661], [4.09, 8.193, 0.422], [2.46, 6.139, 3.725], [5.378, 3.915, 0.827], [5.517, 8.745, 3.955], [8.81, 1.169, 2.684], [2.429, 0.964, 4.082], [8.206, 5.389, 6.811], [5.978, 5.402, 3.756], [6.378, 2.946, 0.532], [7.493, 5.454, 8.219], [7.833, 0.684, 7.301], [7.101, 7.392, 4.981], [6.346, 8.209, 2.844], [8.98, 4.119, 7.347], [2.859, 4.899, 4.389], [3.597, 1.137, 0.601], [7.146, 2.574, 1.674], [4.435, 2.476, 2.595], [5.987, 4.218, 3.07], [5.205, 5.064, 7.252], [9.108, 5.246, 1.532], [0.257, 7.103, 3.598], [3.439, 6.967, 0.359], [8.285, 7.859, 5.986], [7.011, 6.706, 8.804], [4.929, 3.654, 2.186], [8.425, 4.461, 8.705], [3.098, 7.27, 3.364], [4.323, 0.016, 3.986], [1.431, 3.84, 2.645], [5.901, 8.222, 5.164], [8.738, 0.869, 5.144], [5.141, 5.09, 0.178], [8.103, 1.576, 1.529], [0.539, 8.366, 4.289], [0.149, 0.258, 0.079], [4.921, 3.632, 7.119], [4.856, 1.208, 7.079], [3.837, 1.273, 6.074], [6.462, 2.285, 8.707], [0.902, 3.471, 0.348], [3.861, 1.347, 1.903], [0.889, 9.357, 8.38], [0.474, 0.334, 2.495], [3.504, 0.419, 5.012], [0.682, 5.043, 2.51], [3.06, 9.216, 0.287]], "H": [[0.304, 2.922, 5.832], [5.171, 6.052, 3.473], [2.642, 5.59, 7.555], [3.967, 7.222, 7.716], [2.029, 2.121, 1.574], [3.164, 4.98, 0.883], [2.548, 2.986, 8.495], [4.151, 7.306, 3.533], [1.211, 6.705, 0.162], [0.668, 0.289, 7.389], [1.55, 7.405, 6.321], [2.639, 8.418, 7.656], [4.596, 2.287, 3.648], [3.846, 1.86, 9.256]]}}, "structure_relaxed_by_dft": {"cubic_cell_side_angstrom": 9.412, "positions_angstrom": {"C": [[8.361, 1.509, 6.38], [1.42, 9.277, 3.54], [4.415, 7.195, 6.716], [7.026, 3.243, 2.956], [1.993, 8.53, 1.268], [8.531, 1.635, 3.999], [4.51, 5.807, 6.301], [0.784, 9.291, 1.263], [1.471, 3.01, 1.584], [1.038, 4.294, 7.554], [2.193, 3.682, 3.905], [6.328, 7.887, 1.438], [7.504, 1.333, 8.612], [5.965, 5.553, 8.44], [3.973, 3.626, 6.067], [9.162, 4.347, 0.424], [3.402, 0.359, 2.909], [7.762, 8.649, 7.213], [5.138, 8.273, 6.397], [2.108, 8.575, 8.566], [8.375, 1.059, 0.26], [7.199, 6.922, 0.907], [8.724, 2.986, 6.321], [1.579, 3.413, 8.572], [5.428, 8.47, 0.468], [9.037, 6.63, 6.498], [7.036, 8.041, 8.213], [7.865, 3.626, 5.265], [8.455, 7.067, 2.917], [7.409, 7.704, 3.526], [3.74, 4.884, 5.476], [6.848, 5.874, 4.788], [7.553, 4.947, 5.558], [2.504, 8.521, 2.703], [2.431, 2.447, 4.52], [3.86, 5.649, 0.472], [9.08, 8.878, 5.186], [1.09, 6.095, 3.321], [5.247, 9.335, 7.438], [3.317, 2.503, 5.649], [7.788, 2.873, 4.069], [2.007, 7.4, 0.236], [5.922, 8.861, 8.629], [0.963, 6.552, 6.596], [8.252, 6.374, 1.701], [1.645, 5.437, 7.199], [5.433, 2.447, 7.653], [4.077, 8.175, 0.473], [2.463, 6.142, 3.713], [5.378, 3.909, 0.846], [5.519, 8.767, 3.95], [8.824, 1.173, 2.711], [2.409, 0.968, 4.1], [8.219, 5.397, 6.827], [5.993, 5.42, 3.753], [6.367, 2.93, 0.555], [7.491, 5.448, 8.23], [7.833, 0.695, 7.332], [7.118, 7.421, 4.98], [6.342, 8.216, 2.844], [8.995, 4.125, 7.352], [2.863, 4.908, 4.387], [3.602, 1.126, 0.585], [7.124, 2.542, 1.697], [4.41, 2.476, 2.595], [5.97, 4.213, 3.089], [5.215, 5.079, 7.247], [9.095, 5.232, 1.546], [0.258, 7.113, 3.606], [3.423, 6.941, 0.414], [8.295, 7.884, 6.017], [7.016, 6.7, 8.824], [4.902, 3.667, 2.201], [8.425, 4.445, 8.717], [3.105, 7.266, 3.335], [4.307, 0.018, 3.992], [1.424, 3.827, 2.659], [5.91, 8.245, 5.154], [8.758, 0.874, 5.172], [5.13, 5.065, 0.178], [8.104, 1.571, 1.556], [0.546, 8.367, 4.301], [0.148, 0.262, 0.075], [4.954, 3.654, 7.098], [4.873, 1.231, 7.083], [3.868, 1.289, 6.084], [6.467, 2.29, 8.721], [0.911, 3.46, 0.352], [3.861, 1.335, 1.899], [0.878, 9.351, 8.362], [0.491, 0.35, 2.499], [3.493, 0.412, 5.026], [0.671, 5.035, 2.523], [3.08, 9.2, 0.249]], "H": [[0.304, 2.92, 5.836], [5.224, 6.096, 3.409], [2.665, 5.581, 7.52], [3.929, 7.26, 7.683], [2.042, 2.113, 1.578], [3.095, 4.919, 0.733], [2.563, 2.974, 8.475], [4.163, 7.299, 3.492], [1.199, 6.674, 0.174], [0.713, 0.342, 7.377], [1.566, 7.388, 6.259], [2.592, 8.357, 7.622], [4.554, 2.294, 3.654], [3.819, 1.879, 9.252]]}}, "run_times": ["melt and quenches on learned NEPs in LAMMPS, and an anneal on PET-MAD-S 1.6, 6 runs (108 to 109 atoms): 3,238 to 3,768 s each on 4 vCPUs (Intel Xeon).", "r²SCAN+rVV10 relaxation in VASP, 4 runs (108 to 109 atoms): 236 to 655 s each on 16 vCPUs (AMD EPYC).", "r²SCAN response to a field in VASP, with no result, 2 runs: 36 to 3,564 s each on 16 vCPUs (AMD EPYC, Intel Xeon).", "r²SCAN+rVV10 elastic constants in VASP, 4 runs (108 to 109 atoms): 417 to 1,060 s each on 16 vCPUs (AMD EPYC, Intel Xeon).", "HSE06 levels in VASP, 3 runs (108 to 109 atoms): 70 to 94 s each on 16 vCPUs (AMD EPYC).", "r²SCAN optical spectrum in VASP, 3 runs (108 to 109 atoms): 307 to 615 s each on 16 vCPUs (AMD EPYC).", "r²SCAN response to a field in VASP (108 atoms): 776 s on 16 vCPUs (Intel Xeon).", "r²SCAN+rVV10 force constants in VASP (108 atoms): 658 s on 16 vCPUs (AMD EPYC)."]}